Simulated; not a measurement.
{"formula": "TaSe2", "space_group": "P6_3/mmc", "property": "relaxed structure and formation energy", "method": {"name": "r²SCAN+rVV10", "program": "dft", "known_error": "On layered crystals in our tests, it missed measured formation enthalpies by 0.08 eV per atom and volumes by 1.9% on average. Its competing phases and elements may have used any of our builds. Put on one zero, their energies agreed within 0.13 meV per atom in nine of ten, but about one magnetic run in fifty ended in another state."}, "notes": ["A learned potential took the relaxation's first steps, and DFT finished it. No distortion of lower symmetry was looked for, except any that an order of spins or orbitals brings, so the crystal may be unstable against one.", "The values with spin–orbit coupling rest on a further run, with no atom moved and the spins started along c. All the others leave it out.", "The hull is built from a list of measured and predicted phases of these elements, in the same method. Most of those were relaxed by a learned potential and then loosely by DFT, which in a few left the potential's cell as it was.", "In our tests the cohesive energies of 22 transition metals missed by 0.4 eV per atom on average, and a compound carries its elements' errors in proportion.", "The states at the Fermi level are averaged over about 0.1 eV.", "A label such as Ta1 counts that element's sites, in the structure's order.", "The formation energy is relative to bcc Ta and trigonal Se.", "The magnetic orders were compared without spin–orbit coupling, which is strong on Ta, and can change which is lowest.", "r²SCAN+rVV10 can give a metal moments that are too large, or that the real one lacks, and can choose the wrong order."], "structure": {"cell": {"a": 3.47, "c": 25.371}, "sites": [["Ta", "2a", 0, 0, 0], ["Ta", "2b", 0, 0, 0.25], ["Se", "4f", "1/3", "2/3", 0.0646], ["Se", "4f", "1/3", "2/3", 0.6848]], "relaxed_in": "r²SCAN+rVV10", "before_relaxation": {"source": "a calculated one from the Materials Project", "space_group": "P6_3/mmc", "cell": {"a": 3.488, "c": 26.349}, "sites": [["Ta", "2a", 0, 0, 0], ["Ta", "2b", 0, 0, 0.25], ["Se", "4f", "1/3", "2/3", 0.0621], ["Se", "4f", "1/3", "2/3", 0.6871]]}}, "values": {"formation_energy_eV_per_atom": -0.93, "energy_above_hull_meV_per_atom": 9, "cohesive_energy_eV_per_atom": 5.51, "band_gap_eV": 0.0, "states_at_fermi_level_per_eV_per_atom": 0.44, "unenhanced_sommerfeld_coefficient_mJ_per_K2_per_mol_of_atoms": 1.05, "density_g_per_cm3": 8.51, "volume_Å3_per_atom": 22.04, "magnetic_order": "antiferromagnetic", "kind_of_order_is_decided_in_this_method": true, "net_moment_μB_per_formula_unit": 0.0, "formation_energy_with_spin_orbit_eV_per_atom": -0.927, "band_gap_with_spin_orbit_eV": 0.0, "states_at_fermi_level_with_spin_orbit_per_eV_per_atom": 0.47, "dimensions_of_bonding": 2, "is_polar": false, "nearest_neighbours_Å": {"Ta–Se": 2.59}, "neighbours": {"Ta1": "6 Se at 2.59 Å and 6 Ta at 3.47 Å [TaSe₆ octahedron, angles 84 to 96°]", "Ta2": "6 Se at 2.60 Å and 6 Ta at 3.47 Å [TaSe₆ trigonal prism]", "Se1": "3 Ta at 2.59 Å", "Se2": "3 Ta at 2.60 Å"}, "lowest_mixture_of_other_formulas": [{"formula": "Ta7Se12", "space_group": "C2/m", "share_of_atoms": 0.704, "formation_energy_eV_per_atom": -0.915, "structure_is_by_analogy": true}, {"formula": "TaSe3", "space_group": "P2_1/m", "share_of_atoms": 0.296, "formation_energy_eV_per_atom": -0.762, "structure_is_from": "the Materials Project"}], "energy_above_that_mixture_meV_per_atom": -60}, "measured": ["Measured on TaSe2 (2H, P63/mmc): band gap 0 eV (a metal, no gap).", "Measured on Se2Ta (phase not stated): band gap 0 eV (a metal, no gap).", "Measured on TaSe2 (2H, P63/mmc): density 8.66 g/cm³.", "Measured on TaSe2 (α): density 8.6 g/cm³.", "Measured: volume 21.75 Å³/atom (diffraction).", "Measured: volume 21.67 Å³/atom (diffraction)."], "notes_on_the_results": {"notes": ["Through its 6 Se, each Ta shares edges with 6 Ta.", "The strongest bonds, judged by their lengths, form layers, and the shortest contact between those is Se–Se at 3.65 Å.", "The crystal lies 9 meV per atom above another structure of this formula, a measured one (COD 2310532) in space group P6_3/mmc too but with its atoms arranged differently. That structure has a formation energy of −0.938 eV per atom and 22.2 Å³ per atom, and is listed with 6 atoms in its primitive cell. On its own mesh of k-points, that structure's gap is zero in r²SCAN+rVV10 (a full calculation may find another magnetic order, and a gap that differs by about 1 eV)."]}, "run_times": {"relaxation_and_ground_state": ["r²SCAN+rVV10 single point, 3 runs (12 atoms): from 12 s (49 k-points, spin-polarised) to 23 s (162 k-points, spin-polarised, light settings) on 4 vCPUs (AMD EPYC), summing to 52 s.", "r²SCAN+rVV10 single point, 14 runs (spin-polarised, light settings): from 7 s (12 atoms, 200 k-points) to 2.7 min (48 atoms, 72 k-points) on 16 vCPUs (AMD EPYC), summing to 10 min.", "r²SCAN+rVV10 relaxation, 10 runs (spin-polarised): from 21 s (12 atoms, 384 k-points, 5 steps) to 6.1 min (48 atoms, 96 k-points, 4 steps) on 16 vCPUs (AMD EPYC), summing to 12 min.", "r²SCAN+rVV10 single point (48 atoms, 72 k-points, spin-polarised, light settings): 5.3 min on 16 vCPUs (AMD EPYC).", "r²SCAN+rVV10 single point with band energies (48 atoms, 96 k-points, bands at 68 k-points, spin-polarised): 4.3 min on 16 vCPUs (AMD EPYC).", "r²SCAN+rVV10 single point with density of states (48 atoms, 24 k-points, 192-point k-mesh for the density of states, spin-polarised): 1.9 min on 16 vCPUs (AMD EPYC).", "r²SCAN+rVV10+SOC single point with density of states (48 atoms, 24 k-points, 192-point k-mesh for the density of states): 2.6 h on 16 vCPUs (AMD EPYC).", "Together these used 51 vCPU-hours."]}}